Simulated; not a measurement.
{"formula": "RbFeTiS3", "space_group": "Cmcm", "property": "refractive index and optical absorption", "method": {"name": "r²SCAN by independent particles, moved to HSE06's gap, without excitons, local fields, phonons or spin–orbit coupling", "program": "dft", "known_error": "We have no test on magnets, and in our tests on 54 other crystals with direct gaps over 1.2 eV, it missed the refractive index measured below the gap by 3% on average."}, "notes": ["HSE06 can open a false gap in a magnetic chalcogenide, pnictide or intermetallic compound of V, Cr, Fe, Co or Ni that is really a metal, or make a real gap far too wide: in one of our tests three times the measured one.", "The onsets share the error of HSE06's gap. In our tests on 44 magnetic insulators of 3d metals, HSE06 missed the measured gap, mostly an edge of absorption, by 0.7 eV on average, and was usually too wide.", "The remaining notes are on the crystal's structure and ground state.", "r²SCAN's large moments can open a gap in a chalcogenide or pnictide of Fe, Co or Ni that is really a metal, as FeSe is, though a real gap may also be over twice as wide.", "r²SCAN can choose the wrong magnetic order, or give one to a crystal that really has none.", "r²SCAN puts the magnetic metals Cr, Fe and Co too low in energy beside many of their compounds, so this crystal's energy above the hull may be too high."], "caution": "Some of these results are doubtful; see the notes after them.", "structure": {"cell": {"a": 3.63, "b": 14.968, "c": 9.529}, "sites": [["Rb", "4c", 0, 0.255, 0.25], ["Fe", "4c", 0, 0.5286, 0.25], ["Ti", "4a", 0, 0, 0], ["S", "4c", 0, 0.9382, 0.25], ["S", "8f", 0, 0.3895, 0.5522]], "relaxed_in": "r²SCAN", "starting_structure": "a calculated one from the Alexandria database"}, "values": {"refractive_index_at_long_wavelengths": 3.35, "electronic_permittivity": 11.8, "refractive_index_at_589_nm": 2.14, "refractive_index_at_589_nm_by_polarisation": {"along a": 2.54, "along b": 2.52, "along c": 1.35}, "birefringence_at_long_wavelengths": 1.821, "birefringence_at_589_nm": 1.182, "abbe_number": null, "onset_of_direct_absorption_at_1_per_μm_eV": 1.28, "onset_above_band_gap_eV": 0.21, "onset_of_direct_absorption_at_10_per_μm_eV": 1.34, "direct_absorption_at_589_nm_per_μm": 48, "efficiency_of_an_ideal_solar_cell_0.5_μm_thick_by_direct_absorption_percent": 26.7}, "ground_state": {"method": "r²SCAN", "program": "dft", "energy_above_hull_meV_per_atom": 1, "magnetic_order": "antiferromagnetic"}, "notes_on_the_results": {"notes": ["Every transition is moved up by 0.94 eV, which makes the least direct gap 1.11 eV, as in HSE06. The band gap in HSE06 is 1.08 eV, and without phonons nothing is absorbed between the two.", "The transition across r²SCAN's least direct gap is forbidden or nearly so: its Kane energy 2|p|²/m is under 0.01 eV. The first transition at that point whose mean Kane energy is 1 eV or more lies 1.88 eV higher.", "The polarisations' onsets lie close together: their spread, from where one reaches 1 per μm to where all do, is 0.02 eV.", "Up to 8 eV, the mean ε₂, smoothed by 0.1 eV, has peaks of 26 at 1.5 eV, 6.2 at 3.7 eV and 5.2 at 5.8 eV.", "Light of 589 nm lies above the direct gap, so the index there is the real part of a complex one, which we haven't tested and which can change fast with the wavelength. The mean index doesn't rise from 656 nm to 486, where it is 2.72 and 2.12, so it has no Abbe number.", "The mean indices, the absorption, its onsets and the efficiency are from n and k averaged over the three principal polarisations, whose permittivities are the eigenvalues of the complex tensor. The electronic permittivity is the mean of those eigenvalues in the static limit, and so needn't be the mean index squared. At 589 nm the three polarisations have indices of 1.35, 2.52 and 2.54, and coefficients 4πk/λ of 74, 5.2 and 63 per μm. Where the polarisations differ much, a real film or powder can be far from their mean, depending on its grains' size and orientation. For the first polarisation, ε₁ is negative, and a flat face would reflect 69% of the light, so the coefficient says how fast light dies away inside the crystal, and not how much of a beam is absorbed. Strong transitions at lower photon energies push at least one polarisation's ε₁ near or below zero there. Local fields and those transitions' lifetimes would move and weaken that resonance, so the values at this wavelength are only rough.", "Sunlight (AM1.5G) offers 44.6 mA/cm² above the band gap of 1.08 eV, of which a film 500 nm thick on a mirror, with no reflection at its front, absorbs 37.2. With only the radiative loss of a perfect absorber with that gap, a film's efficiency would be 26.7%. That is as uncertain as the absorption near the edge.", "The shift exceeds the gap that it corrects, so the strength of the absorption near the edge is uncertain. Where that absorption is strong, the index is uncertain too, even at long wavelengths. In a magnet one shift for all transitions is crude, and those within an ion's own shell, which colour many such crystals, are missing."]}, "run_times": {"this_property": ["HSE06 single point with band energies (24 atoms, 20 k-points, bands at 8 k-points, spin-polarised): 3.5 min on 16 vCPUs (Intel Xeon).", "HSE06 single point with band energies (24 atoms, 20 k-points, bands at 8 k-points, spin-polarised): 94 s on 32 vCPUs (Intel Xeon).", "PBEsol+U single point, 2 runs (24 atoms, 6 k-points, spin-polarised): 23 to 28 s each on 4 vCPUs (Intel Xeon).", "PBEsol+U search for the lowest filling of the orbitals (24 atoms, 6 k-points, spin-polarised, light settings): 4.7 min on 4 vCPUs (Intel Xeon).", "r²SCAN single point with independent-particle optics (24 atoms, 90 k-points, 248 bands, k·p interpolation between the k-points, spin-polarised): 3.5 min on 16 vCPUs (Intel Xeon).", "r²SCAN single point with independent-particle optics (24 atoms, 90 k-points, 1 k-point for the optics, 70 empty bands, spin-polarised): 56 s on 16 vCPUs (Intel Xeon).", "Together these used 3.3 vCPU-hours."]}}